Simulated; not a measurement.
{"step": "SiH2I2* → SiH2I* + I*", "covered_by": "CH3O*, 12 in the cell, or 7.9 a nm²", "face": "TaSi₂(10-12)", "about": "Part of a network of reactions for the thermal atomic layer deposition of TaSi2 on itself. The slab was cut from the crystal at rev-vdW-DF2's lattice (a = 4.800, c = 6.586 Å), and is 7.6 Å thick, with its lowest 52% of atoms held and Si outermost. In rev-vdW-DF2 it had the lowest surface energy of 24 endings of 6 low-index faces that aren't polar, each in its smallest cell, at chemical potentials midway between those of the film's equilibria with its two neighbouring solids. In rev-vdW-DF2's tests of this slab with Cl, CO and an adatom, a finer k-mesh than the energies' moved an energy of adsorption by up to 0.009 eV (0.6%), a wider cell (where the site was the same) by 0.01 eV (0.7%), and more held layers by 0.06 eV (3.8%), where the percentages are of those energies' mean size.", "method": "Plane-wave PAW DFT in our DFT code. rev-vdW-DF2 made the structures and vibrations, from starts that learned potentials proposed, and r²SCAN+rVV10, optB88-vdW and RPBE are single points on those structures. optB88-vdW is close kin to rev-vdW-DF2, so their agreement shows little. RPBE has no dispersion, so it binds large fragments too weakly, to the slab and to each other. A star marks what is adsorbed. Energies are electronic, with no zero-point energy unless they say so. PET-MAD ran with D3 dispersion. The slab is Ta27Si60, with its lowest 45 atoms held, in a cell of 1.53 nm² by 25 Å, with a dipole correction. Its k-mesh is 2×2 shifted for structures and 3×3 shifted for energies, which are extrapolated from a Gaussian smearing of 0.2 eV. Each energy had a search for lower electronic states. rev-vdW-DF2's also tested for a magnet, and the other methods have spin only where it found one. In a bond or a structure the slab's atoms are marked (s) and the layer's (l), and z is from the slab's highest atom under the layer alone. Atoms count as bonded within 1.22 times the sum of their covalent radii plus 0.1 Å, and hollows of different stacking aren't told apart. Wavenumbers are with the slab held still, so by the reduced mass the stretch of a bond to one of its atoms is too low, by up to about half where that atom is much the lighter. The layer is held still too, so the stretch of a heavy atom's bond to one of its light atoms can be several times too low. The layer's copies are spectators, and whatever the equation names is added to them. Every structure has that same count, which stay whole on the slab but are arranged anew, and its energy is taken against the layer alone, as its own search arranged it, which needn't be the lowest way. What is added can squeeze the spectators into the rest of a small cell, which can cost more than on a wide face at this coverage. Only a metal atom that is added, bare or in a complex, may bond to spectators, and not if one of its ligands is their like. Any other bond to one counts as another species, and so as another step. Whether such a layer would form, or last at a process's temperature, isn't tested here. Each reactant and product is at its lowest found, in a cell of its own with the whole layer. But SiH2I2* was sought by landing the free molecule, so a lower form may lie behind a barrier. A path may pass through such a form, and the values still count from the given one.", "the_layer_alone_in_rev-vdW-DF2": {"copies_by_their_bonds": {"O to 1 Si and 1 Ta": 7, "O to 1 Si": 5}, "it_rebuilds_the_face": "It moves atoms of the slab by up to about 1.5 Å."}, "search": "The learned potential PET-MAD began 18 scans and 40 guesses with the bonds half made, tried tops in 96 further arrangements of the spectators, and refined the lowest. DFT tried 3 of its lowest paths, and a lower one may exist. Moves between sites, of the spectators too, are taken to be faster than the step.", "known_errors": ["Against 15 barriers of small molecules on Ru, Rh, Ir and NiAl, derived from measurements (three are those of functionals that match molecular beams, one of them RPBE), the mean absolute error was 0.41 eV (46% of the mean size) in rev-vdW-DF2, 0.50 (55%) in r²SCAN+rVV10, 0.35 (39%) in optB88-vdW and 0.16 (18%) in RPBE. On average rev-vdW-DF2 put the 7 from the gas 0.56 eV (77%) too low, the 5 splittings on the surface 0.29 eV (31%) too low and the 3 recombinations 0.28 eV (22%) too high. In rev-vdW-DF2, 29 differences between them of over 0.2 eV (0.87 on average) were 58% off, and 86% had the right sign. So rev-vdW-DF2 missed our pass mark (0.2 eV and 25%, with differences under 50% off and 85% right in sign). RPBE met it. Trends between faces are barely tested. No measured case had a halogen, a precursor or a large ligand, or was on Mo or a silicide.", "That check is of clean faces. Among spectators only two values were checked, water's binding among O on Ru and CO's barrier to burning among O on Rh (with 0.44 of a layer, against the measured 0.5), and the mean absolute error was 0.18 eV (20% of the mean size) in rev-vdW-DF2, 0.33 (37%) in r²SCAN+rVV10, 0.18 (21%) in optB88-vdW and 0.27 (30%) in RPBE. These are too few for a pass.", "A lower arrangement may exist. A fragment that is no step's reactant has seldom had such a start.", "Of 161 random states and tops on covered faces, a search twice as long from another seed found one lower by over 0.1 eV for 29 (18%), by 1.12 eV at most, and only a higher one for 25. It found one for 1 of the 2 that had none.", "In 14 random cases with no spin in the narrower cells, VASP's r²SCAN+rVV10 gave the saddles' heights over their two ends within 0.008 eV of this program's on average (1.0% of their mean size), and 0.04 eV at worst."], "outcome": "On the lowest proposed path DFT found no saddle, and its start relaxed straight to the products. The top is no stationary point: DFT relaxed it with its reacting coordinates held where PET-MAD's path was highest, and with springs on any other bond within the adsorbate that was about to part.", "top_above_the_free_molecule_eV": {"covered": {"r²SCAN+rVV10": -0.32, "optB88-vdW": -0.03, "RPBE": 2.14, "signs": "differ, but only by RPBE's"}, "clean": {"rev-vdW-DF2": -1.02, "r²SCAN+rVV10": -1.05, "optB88-vdW": -0.83, "RPBE": 0.05}}, "top_above_the_products_eV": {"covered": {"r²SCAN+rVV10": 1.27, "optB88-vdW": 1.42, "RPBE": 1.15}, "clean": {"rev-vdW-DF2": 1.07, "r²SCAN+rVV10": 1.13, "RPBE": 0.8}}, "rates": {"about": "By transition-state theory, at kT/h over the highest in free energy of the top and the two sides, with no tunnelling, diffusion or count of equivalent paths. Where two fragments meet, a constant is per site, and is to be multiplied by both coverages. The adsorbate's atoms vibrate harmonically on a rigid slab, with imaginary modes and those under 50 cm⁻¹ raised to that, which understates the entropy of what is loosely bound. They leave out the layer's own vibrations and the entropy of its arrangements. The reactants apart have no energy here, so no rise to them is counted.", "°C": [200, 300, 400], "backward": {"rev-vdW-DF2_zero_point_change_to_the_top_eV": -0.06, "rev-vdW-DF2_prefactor_over_the_top_at_300_°C_per_s": "1.3e+12", "log10_rate_constant_per_s": {"rev-vdW-DF2": [-0.1, 2.0, 3.5], "r²SCAN+rVV10": [-0.8, 1.5, 3.1], "optB88-vdW": [-2.4, 0.2, 2.0], "RPBE": [0.5, 2.5, 4.0], "range": [2.9, 2.3, 2.0], "range_without_RPBE": [2.3, 1.8, 1.5]}}}, "in_rev-vdW-DF2": {"apart": {"I*": "I to 1 Si and 1 Ta", "SiH2I*": "Si to 1 Ta"}, "along_the_path": {"top": {"eV_against_the_top_on_the_structures_mesh": 0.0, "parting_Si2–I5_Å": 3.26, "bonded": "Si to 2 Si and 2 Ta; H to 1 Ta (×2); I to 1 Si"}, "after": {"eV_against_the_top_on_the_structures_mesh": -0.15, "parting_Si2–I5_Å": 3.6, "bonded": "Si to 2 Si and 2 Ta; H to 1 Si and 1 Ta; H to 1 Ta"}}, "at_the_top": {"bonds_to_the_slab_Å": {"Si2–Si(s)": [2.45, 2.82], "Si2–Ta(s)": [2.65, 2.69], "H3–Ta(s)": [1.9], "H4–Ta(s)": [1.86], "I5–Si(s)": [2.94]}, "own_bonds_Å": {"I1–Si2": 2.62, "Si2–H3": 1.77, "Si2–H4": 1.77}, "bader_charge_e": -1.14, "bader_charges_e": {"I1": -0.41, "Si2": 0.75, "H3": -0.49, "H4": -0.49, "I5": -0.5}, "work_function_eV": {"the_layer_alone": 3.07, "with_it": 3.64}, "wavenumbers_cm-1": "41 61 62 67 75 96 191 250 313 403 488 920 1082 1422 1582", "to_the_nearest_spectators_Å": ["I5–H(l) 2.67", "I5–H(l) 2.72", "I1–H(l) 2.73"], "structure_Å": "I1 0.00 0.00 2.44; Si2 -0.29 -1.04 0.06; H3 1.40 -1.55 0.21; H4 0.07 0.65 -0.32; I5 -1.62 -3.29 2.01; Ta(s) 0.10 0.37 -2.15; Ta(s) 1.44 -2.43 -1.47; Si(s) -2.29 -0.65 -1.31; Si(s) -0.93 -3.65 -0.82; H(l) -1.39 -5.86 1.35; H(l) -4.14 -2.84 1.07; H(l) 2.65 0.49 2.03"}}, "notes": ["In rev-vdW-DF2 the reactant's state has a rearranged layer and slab, which by themselves lie 0.90 eV below those against which the top is taken. The path wasn't joined to it, so no energy or rate is taken from that state.", "Past the top further bonds part, to give SiHI* + H* + I*, so the path doesn't end at the equation's products."], "notes_on_the_results": {"doubts": ["I*, with the layer, moves an atom of the slab by about 1.27 Å, so it doesn't simply lie on the face as that was cut.", "I* on the clean face moves an atom of the slab by 1.39 Å, so it doesn't simply lie on the face as that was cut.", "SiH2I*, with the layer, moves an atom of the slab by about 2.11 Å, so it doesn't simply lie on the face as that was cut.", "The top, with the layer, moves an atom of the slab by about 1.28 Å, so it doesn't simply lie on the face as that was cut."]}, "run_times": ["a search for a fragment's layers with the learned potential PET-MAD (197 atoms): 11,168 s on 16 vCPUs (AMD EPYC).", "anneals by molecular dynamics, and relaxations with a learned potential, and not DFT (147 atoms): 72 s on one shared H100.", "relaxations with a learned potential, and not DFT (147 atoms): 4 s on one shared H100.", "rev-vdW-DF2 relaxation of a slab in our DFT code, 5 runs (147 atoms): 308 to 1,130 s each on 16 vCPUs (AMD EPYC, Intel Xeon).", "rev-vdW-DF2 single point on a slab in our DFT code, with a search for lower electronic states, 3 runs (147 to 152 atoms): 45 to 538 s each on 16 vCPUs (AMD EPYC, Intel Xeon).", "a search for a fragment's poses with the learned potential PET-MAD (92 atoms): 1,098 s on 16 vCPUs (AMD EPYC).", "a search for a step's saddles with the learned potential PET-MAD, 2 runs (92 to 152 atoms): 1,123 to 3,897 s each on 16 vCPUs (AMD EPYC).", "a search for a fragment's poses among spectators with the learned potential PET-MAD (152 atoms): 2,491 s on 16 vCPUs (AMD EPYC).", "rev-vdW-DF2 search for a saddle and its ends in our DFT code, with the learned potential PET-MAD choosing the steps (152 atoms): 3,282 s on 16 vCPUs (Intel Xeon).", "r²SCAN+rVV10 single point on a slab in our DFT code, with a search for lower electronic states, 2 runs (147 to 152 atoms): 237 to 3,514 s each on 16 vCPUs (AMD EPYC, Intel Xeon).", "optB88-vdW single point on a slab in our DFT code, with a search for lower electronic states, 2 runs (147 to 152 atoms): 154 to 366 s each on 16 vCPUs (AMD EPYC, Intel Xeon).", "RPBE single point on a slab in our DFT code, with a search for lower electronic states, 2 runs (147 to 152 atoms): 90 to 204 s each on 16 vCPUs (AMD EPYC, Intel Xeon).", "rev-vdW-DF2 force constants of an adsorbate by finite differences in our DFT code (152 atoms): 1,208 s on 16 vCPUs (Intel Xeon)."]}